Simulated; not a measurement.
{"formula": "Ni3Tl2S2", "space_group": "R-3m", "property": "magnetocrystalline anisotropy and orbital moments", "method": {"name": "r²SCAN with spin–orbit coupling, in the projected form, by second variation, summed by tetrahedra, without the spins' canting", "program": "dft", "known_error": "On 20 ferromagnetic metals in our tests, given their measured structures and orders, it had the measured easy direction for 16 and the anisotropy constant within a factor of two for 10, but another order can reverse its sign. r²SCAN has no unique form for spins that can tilt. On 60 random magnets with small cells, in the DFT code but with smearing, older PAW data and coarser k-meshes, the spin–orbit part in its multicollinear form, which we trust less, differed from the projected form's by a median of 21%, and had the other sign for 6."}, "notes": ["With so heavy an element, second variation can be a third off a self-consistent result.", "The anisotropy is for 0 K, and includes the dipolar energy. We haven't tested the orbital moments against measurements."], "caution": "The crystal's structure or ground state is in some doubt; see the notes after the results.", "values": {"anisotropy_constant_MJ_per_m3": -2.65, "anisotropy_energy_meV_per_magnetic_atom": -0.67, "easy_plane_at_right_angles_to": "c", "direction_is_clear_of_the_k_point_error": true, "spin_magnetisation_T": 0.07, "orbital_moments_μB": {"spins along c": {"Ni": 0.019}, "spins along a": {"Ni": 0.015}}}, "structure": {"cell": {"a": 5.487, "c": 13.879}, "sites": [["Ni", "9d", 0.5, 0, 0.5], ["Tl", "3a", 0, 0, 0], ["Tl", "3b", 0, 0, 0.5], ["S", "6c", 0, 0, 0.2719]], "relaxed_in": "r²SCAN", "starting_structure": "a calculated one from the Materials Project"}, "ground_state": {"method": "r²SCAN", "program": "dft", "energy_above_hull_meV_per_atom": 0, "magnetic_order": "ferromagnetic", "kind_of_order_is_decided_in_this_method": false}, "notes_on_the_results": {"notes": ["Spin–orbit coupling is added to the collinear state by second variation. In r²SCAN the spin moments within atomic spheres are Ni 0.23 μB.", "The spins lie in the plane at right angles to c. Along c they cost 0.67 meV per magnetic atom more, so K = −2.65 MJ/m³, to within about 0.44 from the k-points and how they are summed.", "In meV per magnetic atom, the energy along a less that along c is made of −0.44 from spin–orbit coupling in second variation with smearing, −0.22 from removing the smearing and +0.00 from the dipolar fields between the atoms (without a sample's shape). Half the change in each element's spin–orbit energy is Ni −0.11, Tl −0.26, S −0.05. That splits what two elements cause together equally between them, and would add up to the first part if second order were exact. The shares leave out what removing the smearing adds, so they are at best a rough guide to which element causes the anisotropy.", "Orbital moments are means over a site's atoms, projected on orthogonalised (Löwdin) atomic orbitals, in second variation, and positive where parallel to the atom's spin.", "The anisotropy field 2|K|/M would be 97.9 T, but no field, magnetic hardness or energy product is given as a value where μ₀M is under 0.2 T.", "The dipolar part is summed over the spin density of the run without spin–orbit coupling. It leaves out each atom's field on itself, taking an atom to be all the points that lie nearest to it.", "In its projected form, r²SCAN sees the spin density only along the direction that is being tested, so a tilt of the spins away from that direction has no exchange field. Symmetry lets the spins cant when they lie along some of these directions. The projected form leaves out the energy of that canting, which can exceed the whole anisotropy, and reverse its sign.", "The finest k-mesh has 9,261 points. The directions' energies are summed on it by tetrahedra, which have no smearing but converge more slowly with the k-mesh. The density, the spin and orbital moments and the elements' shares have a Gaussian smearing of 0.1 eV. The PAW data and the cutoff, of 528 eV, are the defaults of the DFT code.", "The remaining notes are on the crystal's structure and ground state.", "The magnetic order is undecided, since the lowest states are too close to rank with confidence. DFT often gives a metal weak moments that the real one lacks, so this one's may not be real."]}, "run_times": {"this_property": ["r²SCAN single point (7 atoms, 7×7×7 k-mesh, spin-polarised): 33 s on 4 vCPUs (Intel Xeon).", "NumPy and SciPy, dipolar sum over the spin density: 6 s on 4 vCPUs (Intel Xeon).", "r²SCAN single point with force-theorem magnetic anisotropy, continued from the converged state, 2 runs (7 atoms, 7×7×7 k-mesh, spin-polarised): 3.8 min (14×14×14 k-mesh for the non-self-consistent bands) and 6.8 min (21×21×21 k-mesh for the non-self-consistent bands) on 4 vCPUs (Intel Xeon).", "Together these used 45 vCPU-minutes."]}}